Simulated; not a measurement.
{"formula": "Eu2ZnGe2OS6", "space_group": "P-42_1m", "property": "relaxed structure and ground state", "method": {"name": "PBEsol", "program": "VASP 6.6.1", "in_general": "The crystal is relaxed with density functional theory in VASP, a plane-wave PAW code, using PBEsol, a GGA functional, with spin. DFT starts from a learned potential's guess (PET-MAD or PET-OMat) where that lies near the starting structure, and from the starting structure too where the guess goes far. A few collinear magnetic orders are tried wherever a moment survives, and the relaxation keeps the starting symmetry unless such an order lowers it. All this is at 0 K, for perfectly ordered crystals, without zero-point energy, spin–orbit coupling, a Hubbard U or long-range dispersion forces. VASP gives the energies, forces and stresses, and our own optimiser moves the atoms and the cell, with the stress corrected for the finite cutoff.", "caveats": ["The ground state's runs didn't search the filling of the open d or f shell, so a state of lower energy, perhaps with a gap, may have been missed."]}, "caution": "Some of these results are doubtful; see the notes after them.", "structure": {"cell": {"a": 9.26, "c": 6.037}, "sites": [["Eu", "4e", 0.8447, 0.6553, -0.0006], ["Ge", "4e", 0.8706, 0.3706, 0.5809], ["Zn", "2b", 0.5, 0.5, 0.5], ["S", "8f", 0.6705, 0.4362, 0.7587], ["S", "4e", 0.8653, 0.3653, 0.2199], ["O", "2c", 0, 0.5, 0.7101]], "relaxed_in": "PBEsol", "starting_structure": "a measured one from the Crystallography Open Database", "before_relaxation": {"space_group": "P-42_1m", "cell": {"a": 9.384, "c": 6.151}, "sites": [["Eu", "4e", 0.8422, 0.6578, 0.002], ["Ge", "4e", 0.8729, 0.3729, 0.5793], ["Zn", "2b", 0.5, 0.5, 0.5], ["S", "8f", 0.6759, 0.4372, 0.7482], ["S", "4e", 0.8651, 0.3651, 0.2311], ["O", "2c", 0, 0.5, 0.6976]]}}, "values": {"volume_Å3_per_atom": 21.57, "density_g_per_cm3": 4.64, "formation_energy_eV_per_atom": -1.265, "band_gap_eV": 0.0, "magnetic_order": "antiferromagnetic", "net_spin_moment_μB_per_formula_unit": 0.0, "largest_atomic_spin_moment_μB": 6.65}, "measured": ["The calculation began from the structure of COD 7249574 (Wang et al., CrystEngComm, 2024, doi:10.1039/D4CE01051E)."], "notes_on_the_results": {"notes": ["Relaxed Eu₂ZnGe₂OS₆: space group P-42_1m, 24 atoms in the primitive cell, 21.57 Å³ per atom, 4.64 g/cm³", "Neighbours: Eu has 1 O at 2.68 Å and 7 S at 2.97 to 3.05 Å. Ge has 1 O at 1.87 Å and 3 S (1 at 2.18 and 2 at 2.23 Å) [GeOS₃ tetrahedron, angles 99 to 118°]. Zn has 4 S at 2.30 Å [ZnS₄ tetrahedron, angles 94 to 118°]. S1 has 1 Ge at 2.23 Å, 1 Zn at 2.30 Å (Ge–S–Zn 108°) and 2 Eu at 2.97 and 2.99 Å. S2 has 1 Ge at 2.18 Å and 3 Eu (2 at 3.00 and 1 at 3.05 Å). O has 2 Ge at 1.87 Å (131° apart) and 2 Eu at 2.68 Å. The shortest Ge–Ge distance is 3.39 Å, Eu–Ge 3.66 Å and Ge–Zn 3.67 Å.", "Formation energy: −1.265 eV per atom, from hcp Eu (space group P6_3/mmc, ferromagnetic in PBEsol; PBEsol puts this form 12 meV per atom lower than bcc Eu), hcp Zn (space group P6_3/mmc), Ge (space group Fd-3m), O₂ molecules and orthorhombic S₈ (space group Fddd).", "Magnetism: undecided, since the lowest states are too close to rank with confidence. One has a net moment of 14.0 μB per formula unit, and the results here are for another, which is antiferromagnetic, with no net moment. Spins are parallel out to 4.07 Å, and opposed in all of the Eu–Eu pairs at 4.95 Å and in none at 6.04 Å. The spins form (100) layers 1.8 to 2.9 Å apart, two up and two down. The moments within atomic spheres, whose radii are about 0.4 of each atom's shortest bond and so grow with it, are Eu ±6.65 μB.", "No state is clearly lower than this one, of those found from six collinear starts. On the structure relaxed from parallel spins, rougher runs with fewer k-points give the states these energies in meV per Eu, by the share of Eu–Eu pairs that are opposed: none at 4.07 Å, none at 4.95 Å and all at 6.04 Å, −4.2; none at 4.07 Å, half at 4.95 Å and all at 6.04 Å, −3.7; none at 4.07 Å, all at 4.95 Å and all at 6.04 Å, −3.5; this order (none at 4.07 Å, all at 4.95 Å and none at 6.04 Å), −2.7; all at 4.07 Å, half at 4.95 Å and none at 6.04 Å, −2.4; parallel, 0. With the full k-points, and relaxed only where that promised a gain, this state lies 3.0 meV per Eu below parallel spins. Relaxing this order promised next to no gain, so its structure is the one to which the parallel start relaxed.", "Band gap (PBEsol): none, or under 0.05 eV, as the valence and conduction bands touch or nearly do. The density of states at the Fermi level, averaged over about 0.1 eV, is 0.20 per eV per atom. But PBEsol puts europium's filled 4f states too high, which often closes a gap. The electrons here nearly fill whole bands, so the real crystal may well be a semiconductor."], "on_the_method": {"caveats": ["The density of states at the Fermi level, averaged over about 0.1 eV, is 0.20 per eV per atom. But PBEsol puts europium's filled 4f states too high, which often closes a gap."]}}, "run_times": {"this_calculation": ["The learned potential PET-OMat, first guess at the structure, which DFT may not use (24 atoms): 8 s on 4 vCPUs (Intel Xeon).", "VASP, PBEsol single point, 12 runs (spin-polarised): from 92 s (24 atoms, 8 k-points, light settings) to 31 min (48 atoms, 54 k-points) on 32 vCPUs, summing to 2.4 h.", "The learned potential PET-OMat, finite-difference Hessian to precondition DFT's relaxation (24 atoms): 10 s on 4 vCPUs (Intel Xeon).", "VASP, PBEsol relaxation (24 atoms, 54 k-points, spin-polarised, 5 steps): 16 min on 32 vCPUs (Intel Xeon).", "VASP, PBEsol single point with band energies (24 atoms, 108 k-points, bands at 83 k-points, spin-polarised): 25 min on 32 vCPUs (Intel Xeon).", "Together these used 100 vCPU-hours."]}}